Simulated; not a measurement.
{"formula": "Ag6Ge2O7", "space_group": "P2_1", "property": "relaxed structure and formation energy", "method": {"name": "r²SCAN", "program": "dft", "known_error": "On oxides and halides in our tests, it missed measured formation enthalpies by 0.07 eV per atom and volumes by 1% on average. Its competing phases and elements may have used any of our builds. Put on one zero, their energies agreed within 0.13 meV per atom in nine of ten, but about one magnetic run in fifty ended in another state."}, "notes": ["The hull is built from a list of measured and predicted phases of these elements, in the same method. Most of those were relaxed by a learned potential and then loosely by DFT, which in a few left the potential's cell as it was.", "In our tests the cohesive energies of 22 transition metals missed by 0.4 eV per atom on average, and a compound carries its elements' errors in proportion.", "A label such as Ag1 counts that element's sites, in the structure's order.", "The formation energy is relative to fcc Ag, diamond Ge and O₂ molecules.", "Our list of phases has no other structure of this formula, so none was compared.", "r²SCAN puts Cu's and Ag's filled d levels too high, so such a compound's gap is typically 0.8 to 1.5 eV too narrow, and can close."], "caution": "Some of these results are doubtful; see the notes after them.", "structure": {"cell": {"a": 5.397, "b": 10.104, "c": 15.996, "beta": 89.58}, "sites": [["Ag", "2a", 0.1785, 0, 0.4241], ["Ag", "2a", 0.2716, 0.8096, 0.5844], ["Ag", "2a", 0.2798, 0.5068, 0.178], ["Ag", "2a", 0.2787, 0.0493, 0.2055], ["Ag", "2a", 0.2582, 0.3035, 0.8479], ["Ag", "2a", 0.2795, 0.0194, 0.9234], ["Ag", "2a", 0.2974, 0.8484, 0.0734], ["Ag", "2a", 0.2802, 0.0207, 0.6958], ["Ag", "2a", 0.3023, 0.2921, 0.0511], ["Ag", "2a", 0.2981, 0.3018, 0.3123], ["Ag", "2a", 0.2982, 0.2495, 0.5143], ["Ag", "2a", 0.3089, 0.5159, 0.6735], ["Ge", "2a", 0.2234, 0.7596, 0.8045], ["Ge", "2a", 0.2294, 0.5756, 0.9702], ["Ge", "2a", 0.2446, 0.5551, 0.4351], ["Ge", "2a", 0.289, 0.772, 0.2957], ["O", "2a", 0.0825, 0.8715, 0.2412], ["O", "2a", 0.0907, 0.677, 0.8917], ["O", "2a", 0.107, 0.6891, 0.7137], ["O", "2a", 0.1165, 0.6455, 0.3494], ["O", "2a", 0.1221, 0.6177, 0.528], ["O", "2a", 0.1118, 0.4155, 0.9554], ["O", "2a", 0.1348, 0.6399, 0.0662], ["O", "2a", 0.1286, 0.9262, 0.8119], ["O", "2a", 0.1431, 0.3902, 0.4236], ["O", "2a", 0.4308, 0.0596, 0.5683], ["O", "2a", 0.447, 0.8631, 0.3742], ["O", "2a", 0.4455, 0.0708, 0.0427], ["O", "2a", 0.4497, 0.2494, 0.1895], ["O", "2a", 0.5008, 0.6879, 0.2311]], "relaxed_in": "r²SCAN", "before_relaxation": {"source": "a calculated one from the Materials Project", "space_group": "P2_1", "cell": {"a": 5.534, "b": 10.211, "c": 16.338, "beta": 90.21}, "sites": [["Ag", "2a", 0.1731, 0, 0.4284], ["Ag", "2a", 0.2568, 0.8086, 0.5892], ["Ag", "2a", 0.2762, 0.514, 0.175], ["Ag", "2a", 0.2772, 0.0557, 0.2051], ["Ag", "2a", 0.2786, 0.3189, 0.8432], ["Ag", "2a", 0.2809, 0.0261, 0.922], ["Ag", "2a", 0.2841, 0.8555, 0.0726], ["Ag", "2a", 0.2913, 0.0279, 0.6941], ["Ag", "2a", 0.3035, 0.2991, 0.0479], ["Ag", "2a", 0.3056, 0.3115, 0.3092], ["Ag", "2a", 0.3148, 0.2564, 0.5084], ["Ag", "2a", 0.3159, 0.5239, 0.6746], ["Ge", "2a", 0.2275, 0.7672, 0.8051], ["Ge", "2a", 0.2356, 0.5828, 0.9693], ["Ge", "2a", 0.2427, 0.5628, 0.433], ["Ge", "2a", 0.2842, 0.7804, 0.2957], ["O", "2a", 0.081, 0.8789, 0.2397], ["O", "2a", 0.0988, 0.6898, 0.8934], ["O", "2a", 0.1068, 0.6932, 0.7164], ["O", "2a", 0.1129, 0.6533, 0.348], ["O", "2a", 0.1166, 0.6202, 0.5251], ["O", "2a", 0.1232, 0.4224, 0.9498], ["O", "2a", 0.1351, 0.6427, 0.0643], ["O", "2a", 0.1365, 0.9353, 0.8095], ["O", "2a", 0.1518, 0.3953, 0.4198], ["O", "2a", 0.4372, 0.073, 0.5688], ["O", "2a", 0.4409, 0.8733, 0.3739], ["O", "2a", 0.4419, 0.0792, 0.0406], ["O", "2a", 0.4484, 0.2553, 0.1884], ["O", "2a", 0.4956, 0.6958, 0.2331]]}}, "values": {"formation_energy_eV_per_atom": -0.81, "energy_above_hull_meV_per_atom": 17, "cohesive_energy_eV_per_atom": 3.8, "band_gap_eV": 0.28, "gap_is_direct": false, "least_direct_gap_eV": 0.42, "density_g_per_cm3": 6.89, "volume_Å3_per_atom": 14.54, "magnetic_order": "none", "dimensions_of_bonding": 3, "is_polar": true, "nearest_neighbours_Å": {"Ge–O": 1.74, "Ag–O": 2.15}, "neighbours": {"Ag1": "3 O (2 at 2.15 and 1 at 2.75 Å, the nearest two 173° apart), 4 Ag at 2.98 to 3.25 Å and 1 Ge at 3.14 Å [2 more O at 3.18 to 3.25 Å]", "Ag2": "4 O at 2.29 to 2.68 Å and 3 Ag (1 at 2.78 and 2 at 2.86 Å) [AgO₄, all to one side, with angles of 78 to 151°]", "Ag3": "4 O (2 at 2.35, 1 at 2.37 and 1 at 2.76 Å) and 4 Ag at 2.87 to 3.13 Å [1 more O at 3.20 Å]", "Ag4": "5 O (2 at 2.16 to 2.24 and 3 at 2.76 to 2.85 Å, the nearest two 169° apart) and 3 Ag (1 at 2.93, 1 at 2.98 and 1 at 3.07 Å)", "Ag5": "3 O (1 at 2.15, 1 at 2.20 and 1 at 2.43 Å) and 2 Ag at 2.75 and 3.12 Å [AgO₃, flat, with angles of 92, 105 and 162°]", "Ag6": "3 O (2 at 2.18 and 1 at 2.55 Å, the nearest two 168° apart) and 3 Ag (1 at 2.87, 1 at 2.96 and 1 at 3.12 Å) [1 more O at 3.04 Å]", "Ag7": "4 O (3 at 2.28 to 2.43 and 1 at 2.92 Å) and 4 Ag at 2.75 to 2.98 Å [2 more O at 3.20 to 3.29 Å]", "Ag8": "4 O at 2.22 to 2.59 Å, 3 Ag (1 at 2.78, 1 at 3.13 and 1 at 3.17 Å) and 1 Ge at 3.17 Å", "Ag9": "4 O at 2.23 to 2.58 Å and 2 Ag at 2.97 and 2.98 Å [AgO₄, with angles of 77 to 153°]", "Ag10": "3 O (1 at 2.16, 1 at 2.19 and 1 at 2.50 Å, the nearest two 169° apart) and 4 Ag at 2.86 to 3.17 Å", "Ag11": "4 O (2 at 2.20 to 2.23 and 2 at 2.54 to 2.72 Å, the nearest two 160° apart) and 2 Ag at 2.86 and 2.98 Å [AgO₄, with angles of 80 to 160°]", "Ag12": "4 O (2 at 2.16, 1 at 2.74 and 1 at 2.90 Å, the nearest two 171° apart) and 3 Ag (1 at 2.98, 1 at 3.07 and 1 at 3.17 Å) [AgO₄, with angles of 76 to 171°]", "Ge1, Ge2, Ge3 and Ge4": "4 O at 1.74 to 1.80 Å [GeO₄ tetrahedron, angles 106 to 114°]", "O1": "1 Ge at 1.74 Å and 4 Ag (1 at 2.16, 1 at 2.43 and 2 at 2.90 to 2.92 Å)", "O2": "2 Ge at 1.77 and 1.79 Å (131° apart) and 2 Ag at 2.58 and 2.85 Å", "O3": "1 Ge at 1.74 Å and 4 Ag (1 at 2.16 and 3 at 2.50 to 2.82 Å)", "O4": "2 Ge at 1.79 and 1.80 Å (122° apart) and 1 Ag at 2.59 Å", "O5 and O10": "1 Ge at 1.74 to 1.75 Å and 4 Ag (2 at 2.15 to 2.29 and 2 at 2.68 to 2.75 Å)", "O6, O7, O8, O9 and O14": "1 Ge at 1.74 to 1.76 Å and 3 Ag at 2.15 to 2.55 Å", "O11": "1 Ge at 1.78 Å and 3 Ag (1 at 2.15, 1 at 2.16 and 1 at 2.54 Å)", "O12 and O13": "1 Ge at 1.77 Å and 4 Ag (3 at 2.18 to 2.43 and 1 at 2.76 Å)"}, "shortest_distances_of_other_pairs_Å": {"Ge–Ge": 3.14}, "lowest_mixture_of_other_formulas": [{"formula": "Ag4GeO4", "space_group": "P4_2/n", "share_of_atoms": 0.9, "formation_energy_eV_per_atom": -0.717, "structure_is_by_analogy": true}, {"formula": "GeO2", "space_group": "P4_2/mnm", "share_of_atoms": 0.1, "formation_energy_eV_per_atom": -1.818, "structure_is_from": "the Materials Project"}], "energy_above_that_mixture_meV_per_atom": 17}, "measured": ["Measured: volume 14.50 Å³/atom (diffraction)."], "notes_on_the_results": {"notes": ["DFT reaches this structure both by itself and after a learned potential has taken the relaxation's first steps. No distortion of lower symmetry was looked for, except any that an order of spins or orbitals brings, so the crystal may be unstable against one.", "With a gap as narrow as this crystal's, r²SCAN can put the wrong valley lowest, as it does in Ge.", "Through its 3 to 5 O, each Ag shares a face with 0 to 1 Ag, edges with 0 to 3 Ag and 0 to 1 Ge, and corners with 4 to 7 Ag (Ag–O–Ag 68 to 149°) and 3 to 5 Ge. Through its 4 O, Ge1 shares an edge with 1 Ag, and corners with 11 Ag and 1 Ge (Ge–O–Ge 131°). Through their 4 O, Ge2 and Ge3 each share corners with 12 Ag and 1 Ge (Ge–O–Ge 122 to 131°). Through its 4 O, Ge4 shares corners with 11 Ag and 1 Ge (Ge–O–Ge 122°).", "The Ag₄GeO₄ in the mixture lies 17 meV per atom below a measured form, which is in space group P-1 (COD 8103406).", "The relaxed crystal is itself among the listed phases, one from the Materials Project, and the Materials Project or the COD lists a sample in its space group.", "No lower state came from starting with parallel or opposed spins.", "The band gap is indirect, from the zone-boundary point k = (0.5, 0, 0.5) to Γ. The least direct gap lies at Γ. Here k is in the reciprocal axes of the conventional cell."]}, "run_times": {"relaxation_and_ground_state": ["The learned potential PET-MAD, first guess at the structure, which DFT may not use (60 atoms): 33 s on 4 vCPUs (AMD EPYC).", "r²SCAN single point, 7 runs (60 atoms): from 85 s (12 k-points, spin-polarised) to 17 min (48 k-points) on 4 vCPUs, summing to 34 min.", "r²SCAN single point (60 atoms, 16 k-points, spin-polarised, light settings): 5 s on one H100 GPU.", "r²SCAN relaxation, 2 runs (60 atoms): 80 s (12 k-points, 6 steps) and 1.9 min (30 k-points, 7 steps) on 16 vCPUs (Intel Xeon).", "r²SCAN single point with band energies (60 atoms, 30 k-points, bands at 84 k-points): 2.6 min on 16 vCPUs (Intel Xeon).", "r²SCAN single point with band energies (60 atoms, 30 k-points, bands at 20 k-points): 6.6 min on 4 vCPUs (Intel Xeon).", "Together these used 4.3 vCPU-hours and 5 s of an H100."]}}